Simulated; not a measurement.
{"formula": "TaS2", "space_group": "P-3m1", "property": "electric field gradients and quadrupole couplings", "method": {"name": "r²SCAN+rVV10", "program": "dft", "known_error": "In our tests on 74 crystals, 83 quadrupole couplings of various elements lay typically 10% from the measured ones, and within 25% four times in five, though small ones can be far off."}, "notes": ["The gradients are for atoms at rest. Vzz is the tensor's principal value of largest size. A coupling is the size of eQVzz/h, for the isotope's tabulated quadrupole moment Q (Stone, IAEA, INDC(NDS)-0833, 2021).", "Spin–orbit coupling is left out, which can move the gradients at and beside Ta. In our tests it moved some heavy elements' by next to nothing, and Bi's in Bi₂Se₃ by over half."], "caution": "Some of these results are doubtful; see the notes after them.", "structure": {"cell": {"a": 3.365, "c": 5.953}, "sites": [["Ta", "1a", 0, 0, 0], ["S", "2d", "1/3", "2/3", 0.2553]], "relaxed_in": "r²SCAN+rVV10", "starting_structure": "a calculated one from the Materials Project"}, "values": {"sites": {"Ta": {"Vzz_1e21_V_per_m2": -16.1, "asymmetry": 0.0, "isotope": "181Ta", "quadrupole_coupling_size_MHz": 1233, "highest_NQR_line_MHz": 264}, "S": {"Vzz_1e21_V_per_m2": -0.96, "asymmetry": 0.0, "Vzz_axis": "along c", "isotope": "33S", "quadrupole_coupling_size_MHz": 1.61, "highest_NQR_line_MHz": 0.807}}}, "ground_state": {"method": "r²SCAN+rVV10", "program": "dft", "energy_above_hull_meV_per_atom": 23, "magnetic_order": "none"}, "notes_on_the_results": {"notes": ["By Löwdin's projections, S's p orbital along the axis of Vzz holds 1.53 electrons, and the two across it 1.47 each on average. These counts move charge from anions to cations, so they compare only between sites with like neighbours, and to about 0.03 electron. In our tests an imbalance of under 0.2 electron followed the gradient poorly.", "At Ta, a coarser mesh of k-points may change the gradient by up to a quarter, or by 0.04 × 10²¹ V/m² where it is small.", "The remaining notes are on the crystal's structure and ground state.", "The crystal lies 23 meV per atom above another structure of this formula, a measured one (COD 9007815) in space group P6_3/mmc."]}, "run_times": {"this_property": ["r²SCAN+rVV10 single point with electric field gradients, 2 runs (3 atoms): 6 s (8,064 k-points) and 10 s (20,577 k-points) on 16 vCPUs (AMD EPYC).", "r²SCAN+rVV10 single point (3 atoms, 4,400 k-points): 12 s on 4 vCPUs (AMD EPYC).", "Together these used 5.1 vCPU-minutes."]}}